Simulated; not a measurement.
{"formula": "Cs3AgF6", "space_group": "I4/mmm", "property": "spin–orbit splittings at the band edges", "method": {"name": "r²SCAN with spin–orbit coupling", "program": "dft", "known_error": "In our tests on 11 semiconductors with no atom heavier than tellurium, r²SCAN's split-off energies were typically 5% under the measured ones (in Carrier and Wei, arXiv:cond-mat/0403409), while its gaps are usually too narrow, and its spin splittings have had only one test against measurement (Sakano et al., arXiv:1205.3005)."}, "notes": ["The bands, and so the gap, were made self-consistent with spin–orbit coupling, with no atom moved.", "The crystal has an inversion, which with time reversal keeps every level twofold, so no band's spins are split.", "Coordinates of k are in the reciprocal axes of the conventional cell.", "The remaining notes are on the crystal's structure and ground state.", "In our tests on oxides and fluorides of Cu or Ag that is beyond divalent, the gap in r²SCAN was typically 45 to 65% narrower than HSE06's, which may itself be too wide."], "values": {"r²SCAN_gap_without_the_coupling_eV": 0.6, "r²SCAN_gap_with_the_coupling_eV": 0.61, "valence_top_at": "near k = (0.5, 0.48, 0.5)", "conduction_bottom_at": "zone-boundary point k = (0, 0, 1)", "valence_spin_splitting_meV": 0, "valence_spin_splitting_coefficient_α_eV_Å": 0, "conduction_spin_splitting_meV": 0, "conduction_spin_splitting_coefficient_α_eV_Å": 0}, "structure": {"cell": {"a": 6.286, "c": 11.143}, "sites": [["Cs", "2a", 0, 0, 0], ["Cs", "4d", 0, 0.5, 0.25], ["Ag", "2b", 0, 0, 0.5], ["F", "4e", 0, 0, 0.2599], ["F", "8j", 0.1942, 0.5, 0]], "relaxed_in": "r²SCAN", "starting_structure": "a calculated one, made by putting other elements into a structure from the Materials Project or the Crystallography Open Database and relaxing it with the learned potential PET-OMat"}, "ground_state": {"method": "r²SCAN", "program": "dft", "energy_above_hull_meV_per_atom": 23, "magnetic_order": "none"}, "notes_on_the_results": {"notes": ["Without the coupling, neither edge is a threefold level that lies clear of the other bands, so no split-off energy is given."]}, "run_times": {"this_property": ["r²SCAN+SOC single point with band energies (10 atoms, 75 k-points, with a search for the band edges over many further k-points): 9 s on 16 vCPUs (AMD EPYC)."]}}